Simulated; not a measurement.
{"formula": "V5Mo7", "space_group": "C2/m", "property": "relaxed structure and formation energy", "method": {"name": "r²SCAN", "program": "dft", "known_error": "On alloys and other crystals with few anions or none in our tests, it missed measured formation enthalpies by 0.05 eV per atom and volumes by 1.5% on average. Its competing phases and elements may have used any of our builds. Put on one zero, their energies agreed within 0.13 meV per atom in nine of ten, but about one magnetic run in fifty ended in another state."}, "notes": ["A learned potential took the relaxation's first steps, and DFT finished it. No distortion of lower symmetry was looked for, except any that an order of spins or orbitals brings, so the crystal may be unstable against one.", "The hull is built from a list of measured and predicted phases of these elements, in the same method. Most of those were relaxed by a learned potential and then loosely by DFT, which in a few left the potential's cell as it was.", "In our tests the cohesive energies of 22 transition metals missed by 0.4 eV per atom on average, and a compound carries its elements' errors in proportion.", "The states at the Fermi level are averaged over about 0.1 eV.", "A label such as V1 counts that element's sites, in the structure's order.", "The formation energy is relative to bcc V and bcc Mo.", "Our list of phases has no other structure of this formula, so none was compared."], "values": {"formation_energy_eV_per_atom": -0.119, "energy_above_hull_meV_per_atom": 17, "cohesive_energy_eV_per_atom": 5.35, "band_gap_eV": 0.0, "states_at_fermi_level_per_eV_per_atom": 0.57, "unenhanced_sommerfeld_coefficient_mJ_per_K2_per_mol_of_atoms": 1.34, "density_g_per_cm3": 8.8, "volume_Å3_per_atom": 14.56, "magnetic_order": "none", "dimensions_of_bonding": 3, "is_polar": false, "nearest_neighbours_Å": {"V–V": 2.62, "V–Mo": 2.64}, "neighbours": {"V1": "10 Mo (4 at 2.65, 4 at 2.68 and 2 at 3.11 Å) and 4 V (2 at 3.08 and 2 at 3.09 Å)", "V2": "8 Mo (6 at 2.64 to 2.69 and 2 at 3.06 to 3.10 Å) and 6 V (2 at 2.66 and 4 at 3.05 to 3.09 Å)", "V3": "7 V (4 at 2.62 to 2.66 and 3 at 3.05 to 3.08 Å) and 7 Mo (4 at 2.66 to 2.67 and 3 at 3.03 to 3.10 Å)", "Mo1, Mo2 and Mo4": "8 Mo (4 at 2.67 to 2.69 and 4 at 3.06 to 3.09 Å) and 6 V (4 at 2.64 to 2.68 and 2 at 3.03 to 3.11 Å)", "Mo3": "5 V (2 at 2.65, 2 at 2.69 and 1 at 3.10 Å) and 9 Mo (4 at 2.67 to 2.69 and 5 at 3.06 to 3.09 Å)"}, "lowest_mixture_of_other_formulas": [{"formula": "V2Mo3", "space_group": "R-3m", "share_of_atoms": 0.625, "formation_energy_eV_per_atom": -0.137, "structure_is_from": "Alexandria"}, {"formula": "V4Mo5", "space_group": "C2/m", "share_of_atoms": 0.375, "formation_energy_eV_per_atom": -0.135, "structure_is_from": "OQMD"}], "energy_above_that_mixture_meV_per_atom": 17}, "structure": {"cell": {"a": 12.985, "b": 3.077, "c": 8.747, "beta": 90.04}, "sites": [["V", "2a", 0, 0, 0], ["V", "4i", 0.1666, 0, 0.7477], ["V", "4i", 0.3317, 0, 0.5], ["Mo", "2c", 0, 0, 0.5], ["Mo", "4i", 0.1684, 0, 0.2526], ["Mo", "4i", 0.334, 0, 0.0001], ["Mo", "4i", 0.4982, 0, 0.2504]], "relaxed_in": "r²SCAN", "before_relaxation": {"source": "a calculated one from the Alexandria database", "space_group": "C2/m", "cell": {"a": 13.086, "b": 3.096, "c": 8.765, "beta": 90.09}, "sites": [["V", "2a", 0, 0, 0], ["V", "4i", 0.1667, 0, 0.7472], ["V", "4i", 0.3318, 0, 0.4994], ["Mo", "2c", 0, 0, 0.5], ["Mo", "4i", 0.1684, 0, 0.2531], ["Mo", "4i", 0.334, 0, 0.0007], ["Mo", "4i", 0.4983, 0, 0.2498]]}}, "notes_on_the_results": {"notes": ["The relaxed crystal is itself among the listed phases, one from Alexandria.", "No lower state came from starting with parallel or opposed spins."]}, "run_times": {"relaxation_and_ground_state": ["The learned potential PET-OMat, first guess at the structure, which DFT may not use (12 atoms): 7 s on 4 vCPUs (Intel Xeon).", "r²SCAN single point, 2 runs (12 atoms): 13 s (180 k-points, light settings) and 24 s (81 k-points, spin-polarised) on 4 vCPUs (AMD EPYC).", "r²SCAN single point, 10 runs (12 atoms): from 10 s to 19 s (both of those: 180 k-points, spin-polarised, light settings) on 16 vCPUs (AMD EPYC), summing to 2.0 min.", "r²SCAN relaxation, 2 runs (12 atoms): 14 s (240 k-points, 5 steps) and 22 s (480 k-points, 4 steps) on 16 vCPUs.", "r²SCAN single point with band energies (12 atoms, 270 k-points, bands at 347 k-points): 18 s on 16 vCPUs (AMD EPYC).", "Together these used 50 vCPU-minutes."]}}